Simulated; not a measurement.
{"formula": "Ca2H2Te", "space_group": "I4/mmm", "property": "spin–orbit splittings at the band edges", "method": {"name": "r²SCAN with spin–orbit coupling", "program": "dft", "known_error": "In our tests on 11 semiconductors with no atom heavier than tellurium, r²SCAN's split-off energies were typically 5% under the measured ones (in Carrier and Wei, arXiv:cond-mat/0403409), while its gaps are usually too narrow, and its spin splittings have had only one test against measurement (Sakano et al., arXiv:1205.3005)."}, "notes": ["The bands, and so the gap, were made self-consistent with spin–orbit coupling, with no atom moved.", "The crystal has an inversion, which with time reversal keeps every level twofold, so no band's spins are split.", "Coordinates of k are in the reciprocal axes of the conventional cell.", "The remaining notes are on the crystal's structure and ground state.", "The gap in r²SCAN is typically 20 to 30% too narrow, by our tests."], "values": {"r²SCAN_gap_without_the_coupling_eV": 1.62, "r²SCAN_gap_with_the_coupling_eV": 1.59, "valence_top_at": "near k = (0.54, 0, 0.04)", "conduction_bottom_at": "zone-boundary point k = (0.5, 0.5, 0)", "valence_spin_splitting_meV": 0, "valence_spin_splitting_coefficient_α_eV_Å": 0, "conduction_spin_splitting_meV": 0, "conduction_spin_splitting_coefficient_α_eV_Å": 0}, "structure": {"cell": {"a": 3.957, "c": 12.105}, "sites": [["Ca", "4e", 0, 0, 0.3501], ["H", "4d", 0, 0.5, 0.25], ["Te", "2a", 0, 0, 0]], "relaxed_in": "r²SCAN", "starting_structure": "a calculated one from the Alexandria database"}, "ground_state": {"method": "r²SCAN", "program": "dft", "energy_above_hull_meV_per_atom": 20, "magnetic_order": "none"}, "notes_on_the_results": {"notes": ["Without the coupling, neither edge is a threefold level that lies clear of the other bands, so no split-off energy is given."]}, "run_times": {"this_property": ["r²SCAN+SOC single point with band energies (5 atoms, 100 k-points, with a search for the band edges over many further k-points): 7 s on 16 vCPUs (Intel Xeon)."]}}